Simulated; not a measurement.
{"formula": "NpMgPd6", "space_group": "P4/mmm", "property": "electric field gradients and quadrupole couplings", "method": {"name": "r²SCAN", "program": "our DFT code", "known_error": "In our tests on 74 crystals, none a known magnet or with a U, 83 quadrupole couplings lay typically 10% from the measured ones, but small ones can be far off, and in four salts with nearly degenerate d orbitals Fe's Mössbauer splittings were mostly 1.6 to 3 times too large."}, "notes": ["The gradients are for atoms at rest. Vzz is the tensor's principal value of largest size. A coupling is the size of eQVzz/h, for the isotope's tabulated quadrupole moment Q (Stone, IAEA, INDC(NDS)-0833, 2021). A site's number counts its element's sites in the structure's order.", "Spin–orbit coupling is left out, which can move the gradients at and beside Np. In our tests it moved some heavy elements' by next to nothing, and Bi's in Bi₂Se₃ by over half.", "The gradients are those of the magnetic state, whose order, uneven filling of the orbitals or slight distortion can give a site a gradient or an asymmetry that the structure's symmetry forbids. Where it makes a site's atoms differ, the largest is given. An NQR line leaves out the hyperfine field of that order, which would split it.", "The remaining notes are on the crystal's structure and ground state.", "A partly filled 5f shell has several states in r²SCAN, and a calculation can end in one that is up to 0.1 eV per atom above the lowest, with another gap and another ranking of the magnetic orders. In our tests, r²SCAN's volumes for metals with moments on uranium, plutonium or americium ran from 6% too small to 15% too large.", "The ground state's moments on neptunium are the spins alone, without the orbital moments that spin–orbit coupling brings. The real moments on neptunium, and their order, may be quite different, and in many such metals they vanish.", "DFT can miss strong correlation in the 5f bands of neptunium, so the real states at the Fermi level may be quite different.", "r²SCAN can give a metal moments that are too large, or that the real one lacks, and can choose the wrong order."], "caution": "Some of these results are doubtful; see the notes after them.", "values": {"sites": {"Np": {"Vzz_1e21_V_per_m2": null}, "Mg": {"Vzz_1e21_V_per_m2": -0.07, "asymmetry": 0.21, "Vzz_axis": "along c", "isotope": "25Mg", "quadrupole_coupling_size_MHz": 0.36, "highest_NQR_line_MHz": 0.107}, "Pd1": {"Vzz_1e21_V_per_m2": -13.8, "asymmetry": 0.15, "isotope": "105Pd", "quadrupole_coupling_size_MHz": 220, "highest_NQR_line_MHz": 65.6}, "Pd2": {"Vzz_1e21_V_per_m2": -4.72, "asymmetry": 0.03, "isotope": "105Pd", "quadrupole_coupling_size_MHz": 75.3, "highest_NQR_line_MHz": 22.6}, "Pd3": {"Vzz_1e21_V_per_m2": -9.48, "asymmetry": 0.18, "isotope": "105Pd", "quadrupole_coupling_size_MHz": 151, "highest_NQR_line_MHz": 45.1}}}, "structure": {"cell": {"a": 4.073, "c": 7.896}, "sites": [["Np", "1a", 0, 0, 0], ["Mg", "1b", 0, 0, 0.5], ["Pd", "1c", 0.5, 0.5, 0], ["Pd", "1d", 0.5, 0.5, 0.5], ["Pd", "4i", 0, 0.5, 0.2566]], "relaxed_in": "r²SCAN", "starting_structure": "a calculated one from the Alexandria database"}, "ground_state": {"method": "r²SCAN", "program": "our DFT code", "energy_above_hull_meV_per_atom": 0, "magnetic_order": "antiferromagnetic", "kind_of_order_is_decided_in_this_method": false}, "notes_on_the_results": {"notes": ["In 10²¹ V/m², Vzz comes out as −8.13 (asymmetry 0.22) at Np. That isn't given as a value, since the f shell may be partly filled, and this calculation can't be relied on for which of its orbitals are filled.", "The gradient at Pd1, Pd2 and Pd3 is what is left of large parts that cancel. In our repeats of gradients over 0.3 × 10²¹ V/m² that passed our other checks, our DFT code's and VASP's sizes differed by over a quarter at 3 of 36 sites of Pd and 12 of 55 of Pt.", "At Pd1, Pd2 and Pd3, a coarser mesh of k-points may change the gradient by up to a quarter, or by 0.04 × 10²¹ V/m² where it is small.", "The remaining notes are on the crystal's structure and ground state.", "Its orders lie further apart than couplings of spins could put them, mostly by their fillings of the 5f orbitals, so the order is in doubt."]}, "run_times": {"this_property": ["Our DFT code, r²SCAN single point with electric field gradients, 2 runs (16 atoms, spin-polarised): 58 s (360 k-points) and 1.9 min (720 k-points) on 16 vCPUs (Intel Xeon)."]}}